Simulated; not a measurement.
{"formula": "VS", "space_group": "P-6m2", "property": "altermagnetism and spin splitting", "method": {"name": "r²SCAN", "program": "dft", "known_error": "Its classing of a given order agreed with a second analysis for all 137 antiferromagnets in our tests, so it is as sure as the calculated order and structure."}, "notes": ["The remaining notes are on the crystal's structure and ground state.", "Without a U, r²SCAN can turn an insulating sulfide or selenide with moments into a metal, as r²SCAN did GaV₄S₈ in our tests, though most such metals had no gap in HSE06 either."], "caution": "The crystal's structure or ground state is in some doubt; see the notes after the results.", "structure": {"cell": {"a": 3.154, "c": 3.081}, "sites": [["V", "1a", 0, 0, 0], ["S", "1d", "1/3", "2/3", 0.5]], "relaxed_in": "r²SCAN", "starting_structure": "a calculated one from the Open Quantum Materials Database"}, "values": {"is_altermagnet": false, "largest_spin_moment_within_a_sphere_μB": 0.61}, "ground_state": {"method": "r²SCAN", "program": "dft", "energy_above_hull_meV_per_atom": 312, "magnetic_order": "antiferromagnetic"}, "notes_on_the_results": {"notes": ["In the calculated order, spins are parallel out to 3.08 Å, and opposed in 2/3 of the V–V pairs at 3.15 Å and in 2/3 at 4.41 Å. The real crystal's pattern can be another.", "It isn't an altermagnet, since a translation takes one spin's atoms to the other's, which makes the two spins' bands the same at every k-point. None of the orders that were searched is one.", "The remaining notes are on the crystal's structure and ground state.", "The crystal lies 312 meV per atom above another structure of this formula, one from the Materials Project in space group P6_3/mmc.", "Another structure of this formula, one from the Materials Project in space group Cmcm, lies 312 meV per atom below the crystal.", "DFT often gives a metal weak moments that the real one lacks, so this one's may not be real.", "In its magnetic order, a distortion strains the crystal by up to 0.6%, which is averaged out in the structure that is given."]}}